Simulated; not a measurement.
{"formula": "Ag4In3Sn2", "space_group": "C2/m", "property": "plasma frequency and Fermi velocity", "method": {"name": "r²SCAN", "program": "The DFT code and BoltzTraP2 26.3.1", "known_error": "In our tests on 28 metals, its plasma frequencies missed the measured ones by 13% in the median and were mostly too high, most of all in the magnets Fe and FeSn, at 1.7 and 2.6 times the measured."}, "notes": ["BoltzTraP2 interpolated the bands from 6042 irreducible k-points. The sums over the Fermi surface are at 300 K, without spin–orbit coupling. The plasma frequency is Drude's, unscreened. All electrons are taken to have one mean free path λ, which isn't calculated. Correlations that make electrons heavier are left out.", "The remaining notes are on the crystal's structure and ground state.", "r²SCAN puts grey tin, the reference for Sn, about 0.1 eV per atom too far below white tin, the metal (against the real difference in Mehl et al., arXiv:2010.07168). So a metal's formation energy can be about 0.1 eV too high for each Sn atom, as our fit to measured intermetallics also finds, with a wide scatter. That changes its energy above the hull only where elemental Sn is a competing phase."], "values": {"plasma_frequency_eV": 6.25, "rms_fermi_velocity_1e5_m_per_s": 9.96, "resistivity_times_mean_free_path_1e-16_ohm_m2": 13.2, "lowest_plasma_frequency_eV": 5.53, "highest_plasma_frequency_eV": 6.7, "resistivity_times_mean_free_path_along_best_axis_1e-16_ohm_m2": 11.4, "resistivity_times_mean_free_path_along_worst_axis_1e-16_ohm_m2": 16.7}, "structure": {"cell": {"a": 9.882, "b": 4.558, "c": 9.65, "beta": 106.77}, "sites": [["Ag", "4i", 0.1086, 0, 0.6271], ["Ag", "4i", 0.353, 0, 0.8655], ["In", "2a", 0, 0, 0], ["In", "4i", 0.3757, 0, 0.5678], ["Sn", "4i", 0.3452, 0, 0.1752]], "relaxed_in": "r²SCAN", "starting_structure": "a calculated one from the Alexandria database"}, "ground_state": {"method": "r²SCAN", "program": "dft", "energy_above_hull_meV_per_atom": 112, "magnetic_order": "none"}, "notes_on_the_results": {"notes": ["The plasma frequency is 6.70 eV at 2° from [101], 6.46 along b and 5.53 along [10−1], with a root mean square of 6.25. On their own k-mesh, these sums have 0.35 states per eV and atom at the Fermi level.", "The resistivity times λ is 11.4 × 10⁻¹⁶ Ω m² at 3° from [101], 12.6 along b and 16.7 at 5° from [10−1], with a harmonic mean of 13.2."]}, "run_times": {"this_property": ["r²SCAN single point with band energies, 14 runs (9 atoms, 240 k-points): from 12 s (bands at 112 k-points) to 40 s (bands at 746 k-points) on 16 vCPUs, summing to 6.1 min.", "BoltzTraP2, band interpolation and Boltzmann transport, 4 runs (9 atoms, 6 bands): from 9 s (112 irreducible k-points) to 28 s (2,101 irreducible k-points) on 4 vCPUs (AMD EPYC), summing to 64 s.", "BoltzTraP2, band interpolation and Boltzmann transport (9 atoms, 6 bands, 6,042 irreducible k-points): 91 s on 32 vCPUs (AMD EPYC).", "Together these used 2.5 vCPU-hours."]}}